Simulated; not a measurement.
{"formula": "Ta4AlSi", "space_group": "I422", "property": "relaxed structure and formation energy", "method": {"name": "r²SCAN", "program": "our DFT code", "known_error": "On alloys and other crystals with few anions or none in our tests, it missed measured formation enthalpies by 0.05 eV per atom and volumes by 1.5% on average. Its competing phases and elements may have used any of our builds. Put on one zero, their energies agreed within 0.13 meV per atom in nine of ten, but about one magnetic run in fifty ended in another state."}, "notes": ["A learned potential took the relaxation's first steps, and DFT finished it. No distortion of lower symmetry was looked for, except any that an order of spins or orbitals brings, so the crystal may be unstable against one.", "The values with spin–orbit coupling rest on a further run, with no atom moved. All the others leave it out. In our tests on six compounds, our DFT code and VASP differed by 0.01 eV per atom on average in the coupling's effect on the formation energy.", "The hull is built from a list of measured and predicted phases of these elements, in the same method. Most of those were relaxed by a learned potential and then loosely by DFT, which in a few left the potential's cell as it was.", "In our tests the cohesive energies of 22 transition metals missed by 0.4 eV per atom on average, and a compound carries its elements' errors in proportion.", "The states at the Fermi level are averaged over about 0.1 eV.", "The formation energy is relative to bcc Ta, fcc Al and diamond Si."], "values": {"formation_energy_eV_per_atom": -0.423, "energy_above_hull_meV_per_atom": 45, "cohesive_energy_eV_per_atom": 7.1, "band_gap_eV": 0.0, "states_at_fermi_level_per_eV_per_atom": 0.57, "unenhanced_sommerfeld_coefficient_mJ_per_K2_per_mol_of_atoms": 1.35, "density_g_per_cm3": 13.05, "volume_Å3_per_atom": 16.51, "magnetic_order": "none", "formation_energy_with_spin_orbit_eV_per_atom": -0.441, "band_gap_with_spin_orbit_eV": 0.0, "states_at_fermi_level_with_spin_orbit_per_eV_per_atom": 0.62, "dimensions_of_bonding": 3, "is_polar": false, "nearest_neighbours_Å": {"Al–Si": 2.54, "Ta–Al": 2.67}, "neighbours": {"Ta": "2 Al at 2.67 Å, 2 Si at 2.67 Å and 11 Ta at 2.84 to 3.32 Å", "Al": "2 Si at 2.54 Å and 8 Ta at 2.67 Å", "Si": "2 Al at 2.54 Å and 8 Ta at 2.67 Å"}, "lowest_mixture_of_other_formulas": [{"formula": "Ta5AlSi2", "space_group": "I4/mcm", "share_of_atoms": 0.444, "formation_energy_eV_per_atom": -0.586, "structure_is_by_analogy": true}, {"formula": "Ta2Al", "space_group": "P4_2/mnm", "share_of_atoms": 0.333, "formation_energy_eV_per_atom": -0.302, "structure_is_from": "the Materials Project"}, {"formula": "Ta3Si", "space_group": "P4_2/n", "share_of_atoms": 0.222, "formation_energy_eV_per_atom": -0.482, "structure_is_from": "the Materials Project"}], "energy_above_that_mixture_meV_per_atom": 45}, "structure": {"cell": {"a": 6.25, "c": 5.072}, "sites": [["Ta", "8j", 0.1605, 0.6605, 0.25], ["Al", "2a", 0, 0, 0], ["Si", "2b", 0, 0, 0.5]], "relaxed_in": "r²SCAN", "before_relaxation": {"source": "a calculated one, made by putting other elements into a structure from the Materials Project or the Crystallography Open Database and relaxing it with the learned potential PET-OMat", "space_group": "I422", "cell": {"a": 6.269, "c": 5.118}, "sites": [["Ta", "8j", 0.159, 0.659, 0.25], ["Al", "2a", 0, 0, 0], ["Si", "2b", 0, 0, 0.5]]}}, "notes_on_the_results": {"notes": ["Another structure of this formula, one from Alexandria in space group P4/mcc, lies 1 meV per atom above the crystal, which counts as a tie, and has nearly the same volume.", "No lower state came from starting with parallel spins."]}, "run_times": {"relaxation_and_ground_state": ["The learned potential PET-MAD, first guess at the structure, which DFT may not use (6 atoms): 21 s on 4 vCPUs (Intel Xeon).", "Our DFT code, r²SCAN single point, 5 runs (6 atoms): from 4 s (96 k-points, spin-polarised) to 17 s (7×7×7 k-mesh, spin-polarised, light settings) on 4 vCPUs, summing to 43 s.", "Our DFT code, r²SCAN relaxation, 2 runs (6 atoms): 16 s (360 k-points, 6 steps) and 18 s (864 k-points, 3 steps) on 4 vCPUs.", "Our DFT code, r²SCAN single point with band energies (6 atoms, 8×8×8 k-mesh, bands at 216 k-points): 20 s on 4 vCPUs (Intel Xeon 6975P-C).", "Our DFT code, r²SCAN single point with density of states (6 atoms, 6×6×6 k-mesh, 12×12×12 k-mesh for the density of states): 14 s on 4 vCPUs (Intel Xeon Platinum 8259CL).", "Our DFT code, r²SCAN+SOC single point with density of states (6 atoms, 6×6×6 k-mesh, 12×12×12 k-mesh for the density of states): 42 s on 4 vCPUs (Intel Xeon 6975P-C).", "Together these used 12 vCPU-minutes."]}}